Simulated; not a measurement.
{"formula": "YNi2Al", "space_group": "Pmma", "property": "relaxed structure and formation energy", "method": {"name": "r²SCAN", "program": "dft", "known_error": "On alloys and other crystals with few anions or none in our tests, it missed measured formation enthalpies by 0.05 eV per atom and volumes by 1.5% on average. Its competing phases and elements may have used any of our builds. Put on one zero, their energies agreed within 0.13 meV per atom in nine of ten, but about one magnetic run in fifty ended in another state."}, "notes": ["A learned potential took the relaxation's first steps, and DFT finished it. No distortion of lower symmetry was looked for, except any that an order of spins or orbitals brings, so the crystal may be unstable against one.", "The hull is built from a list of measured and predicted phases of these elements, in the same method. Most of those were relaxed by a learned potential and then loosely by DFT, which in a few left the potential's cell as it was.", "In our tests the cohesive energies of 22 transition metals missed by 0.4 eV per atom on average, and a compound carries its elements' errors in proportion.", "The states at the Fermi level are averaged over about 0.1 eV.", "A label such as Ni1 counts that element's sites, in the structure's order.", "The formation energy is relative to hcp Y (ferromagnetic in r²SCAN, unlike the real metal; the moments lower that metal by about 40 meV per Y atom), ferromagnetic fcc Ni and fcc Al."], "values": {"formation_energy_eV_per_atom": -0.52, "energy_above_hull_meV_per_atom": 43, "cohesive_energy_eV_per_atom": 4.77, "band_gap_eV": 0.0, "states_at_fermi_level_per_eV_per_atom": 0.52, "unenhanced_sommerfeld_coefficient_mJ_per_K2_per_mol_of_atoms": 1.22, "density_g_per_cm3": 5.96, "volume_Å3_per_atom": 16.25, "magnetic_order": "none", "dimensions_of_bonding": 3, "is_polar": false, "nearest_neighbours_Å": {"Ni–Al": 2.39, "Ni–Ni": 2.49, "Y–Ni": 2.72}, "neighbours": {"Y": "7 Ni (2 at 2.72, 1 at 2.73 and 4 at 3.02 Å) and 6 Al (2 at 3.17 and 4 at 3.21 Å)", "Ni1": "6 Ni (4 at 2.49 and 2 at 2.51 Å), 2 Al at 2.51 Å and 4 Y at 3.02 Å [distorted icosahedron]", "Ni2": "2 Al at 2.39 Å, 4 Ni at 2.49 Å and 3 Y (2 at 2.72 and 1 at 2.73 Å)", "Al": "4 Ni (2 at 2.39 and 2 at 2.51 Å) and 6 Y (2 at 3.17 and 4 at 3.21 Å)"}, "shortest_distances_of_other_pairs_Å": {"Al–Al": 3.33, "Y–Y": 3.72}, "lowest_mixture_of_other_formulas": [{"formula": "Y3Ni6Al2", "space_group": "Im-3m", "share_of_atoms": 0.688, "formation_energy_eV_per_atom": -0.528, "structure_is_from": "the Materials Project"}, {"formula": "YNi3Al2", "space_group": "P6/mmm", "share_of_atoms": 0.188, "formation_energy_eV_per_atom": -0.611, "structure_is_by_analogy": true}, {"formula": "YNiAl2", "space_group": "Cmcm", "share_of_atoms": 0.125, "formation_energy_eV_per_atom": -0.681, "structure_is_from": "the Materials Project"}], "energy_above_that_mixture_meV_per_atom": 43}, "structure": {"cell": {"a": 5.013, "b": 3.968, "c": 6.535}, "sites": [["Y", "2e", 0.25, 0, 0.2901], ["Ni", "2b", 0, 0.5, 0], ["Ni", "2e", 0.25, 0, 0.8722], ["Al", "2f", 0.25, 0.5, 0.6678]], "relaxed_in": "r²SCAN", "before_relaxation": {"source": "a calculated one from the Alexandria database", "space_group": "Pmma", "cell": {"a": 5.052, "b": 4, "c": 6.557}, "sites": [["Y", "2e", 0.25, 0, 0.2916], ["Ni", "2b", 0, 0.5, 0], ["Ni", "2e", 0.25, 0, 0.8697], ["Al", "2f", 0.25, 0.5, 0.664]]}}, "notes_on_the_results": {"notes": ["Another structure of this formula, one built by analogy with a form of YPd₂Al, in space group P6_3/mmc, lies 37 meV per atom below the crystal. That structure has a formation energy of −0.558 eV per atom and 16.5 Å³ per atom, and is listed with 8 atoms in its primitive cell. On its own mesh of k-points, that structure's gap is zero in r²SCAN.", "No lower state came from starting with parallel or opposed spins."]}, "run_times": {"relaxation_and_ground_state": ["The learned potential PET-OMat, first guess at the structure, which DFT may not use (8 atoms): 8 s on 4 vCPUs (AMD EPYC).", "r²SCAN single point, 8 runs (8 atoms): from 7 s (240 k-points, light settings) to 28 s (240 k-points, spin-polarised, light settings) on 4 vCPUs (Intel Xeon), summing to 1.9 min.", "r²SCAN single point, 3 runs (16 atoms, 120 k-points, spin-polarised, light settings): 12 to 29 s each on 16 vCPUs (Intel Xeon), summing to 54 s.", "r²SCAN relaxation (8 atoms, 280 k-points, 5 steps): 7 s on 16 vCPUs (Intel Xeon).", "r²SCAN single point with band energies (8 atoms, 336 k-points, bands at 290 k-points): 7 s on 16 vCPUs (Intel Xeon).", "Together these used 26 vCPU-minutes."]}}